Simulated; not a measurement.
{"property": "hyperfine couplings of a paramagnetic defect, as ESR and ENDOR would see them", "host": "bixbyite Y₂O₃", "formula": "Y2O3", "defect": "Sn on a site of Y", "symbol": "Sn_Y", "charge": -2, "spin_S": "1/2", "lies_on": "site 1 of Y's 2 kinds (6 O at a mean 2.28 Å in the crystal)", "method": "Every coupling is calculated by DFT, and not measured, in the plane-wave PAW program VASP 6.6.1 (a patched build), with the tensors as in Szász, Hornos, Marsman and Gali (Phys. Rev. B 88, 075202). Each is under its method's name: the screened hybrid HSE06; DD-PBE0, an unscreened hybrid with a share of 1/ε∞ = 0.267 of exact exchange (with ε∞ from r²SCAN in our DFT code); the meta-GGA r²SCAN; or the GGA PBEsol. With less exact exchange a trapped carrier tends to spread further. The cell has 160 sites, on r²SCAN's lattice from our DFT code, with the Γ point alone, a cutoff of 400 eV and the PAW files O, Sn_d_GW and Y_sv. The starting structure and the spin came from an earlier search over sites, shapes and spins, in r²SCAN and HSE06 in our DFT code. HSE06 relaxed it at that spin, aiming at forces under 0.05 eV/Å. Each method was then made self-consistent at that one structure and spin, from HSE06's orbitals. The contact term includes VASP's perturbative term for the core's polarisation at O, which VASP finds with a GGA's potential in every method. It leaves out the frozen core's polarisation at Sn and Y. The calculation is scalar-relativistic, with no spin–orbit coupling, and so has no g shift and no orbital term. It has no vibrations either. Nuclear spins, moments and abundances are from EasySpin's table, after Stone (IAEA INDC(NDS)-0658 and 0650).", "lab_check": "For nuclei other than transition-metal guests' own, the method passed its check against 73 measured couplings of 45 centres: HSE06's median error in a coupling's size was 7%, with 65 within 30%. DD-PBE0's was 7%, r²SCAN's 10% and PBEsol's 19%. HSE06's median error in 16 measured quadrupole couplings' sizes was 8%, and 58 of 71 centres had the point group of their source's model. Signs weren't checked, and many of the measured values were read from abstracts or from others' tables. Another 8 measured centres have no finished calculation.", "known_error": "In tests in HSE06 on a few centres, the largest coupling of the atom with the most spin changed by up to 7% in a cell twice as large (5 centres, in SiC, AlN, Si₃N₄ and HfO₂), by up to 3% with a higher cutoff and finer grids (9 centres), and by under 1% when relaxed further (10). In the first two of those tests, weaker couplings changed by up to 11% and 6%. All of those were at the Γ point. For five more centres in smaller cells of InGaZnO₄, In₂O₃ and ZnO, three of them at a mean-value point, the higher cutoff and finer grids changed none by over 4%. In narrower gaps the spin reaches further, and the errors are larger: for Se⁺ in Si, in PBEsol, 512 sites on a mesh changed the nearest Si's coupling by about 20%, and a weaker one by over a factor of two. Each PAW file was tested on a few small radicals or free ions, against all-electron X2C in PySCF in the same functional, with the coupling's operator by our own code. Each isotope below has VASP's error in a for the worst test with s-like spin, and for the worst with pure p or d spin, whose a comes from polarisation alone, where there was such a test. Those errors are percentages of the all-electron HSE06 value, and a positive one lies on the side away from zero. With p or d spin, much of r²SCAN's and PBEsol's difference from HSE06 in a is this error in the core's treatment, so b and the atoms' spins compare the functionals more fairly. The field gradients weren't tested in that way. Quadrupole couplings of B, Zn, Ga, Ge and In may be somewhat off. Searching 47 defects again, with three times the random moves, found a state that was over 0.1 eV lower at 5 of their 154 stable charges (3%), all in oxides.", "definitions": "Couplings are for H = S·A·I, with the state's whole spin S, and include the sign of the isotope's magnetic moment. The isotropic part a is the contact term. The axial part b is half of the dipolar principal value of largest size, so an axial tensor has a + 2b along its axis and a − b across it. At g = 2, 28.0 MHz splits a line by 1 mT. Vzz is the electric field gradient's principal value of largest size, and η is |Vxx − Vyy|/|Vzz|. In the methods other than HSE06, b and Vzz are from the principal values whose axes lie nearest to HSE06's. An atom's spin is the net spin, in electrons, of all the space that is nearer to it than to any other atom, so a vacancy's is shared among its neighbours. The parts by angular momentum are those within its PAW sphere, which misses much of a diffuse orbital and can take in some of a neighbour's. Places are in Å from the defect's middle. They and the axes are in the Cartesian frame of the primitive cell below. A small v is a vacancy.", "notes": ["In the search this charge was never the lowest, at any Fermi level in the gap, so it would be seen only out of equilibrium, as after light or irradiation."], "structure_in_HSE06": {"in_words": "One Sn lies 0.51 Å from a 6-fold site of Y, with 6 O at 2.39 to 2.84 Å.", "atoms_as_element_x_y_z_spin": ["Sn 0.00 0.00 0.00 0.43", "O 1.56 -1.36 -1.19 0.03", "O -1.19 1.57 -1.36 0.03", "O -1.37 -1.19 1.57 0.03", "O 1.97 1.79 -0.99 0.04", "O -0.99 1.97 1.79 0.04", "O 1.79 -0.99 1.97 0.04"]}, "spin_on_all_atoms_by_element": {"HSE06": {"O": 0.37, "Sn": 0.43, "Y": 0.2}, "DD-PBE0": {"O": 0.37, "Sn": 0.43, "Y": 0.2}, "r²SCAN": {"O": 0.38, "Sn": 0.42, "Y": 0.2}, "PBEsol": {"O": 0.39, "Sn": 0.38, "Y": 0.23}}, "isotopes": {"¹¹⁹Sn": {"I": "1/2", "γ/2π_MHz/T": -15.966, "natural_abundance_percent": 8.59, "tests_on_radicals": {"with s-like spin": {"all_electron_a_in_HSE06_MHz": -4108, "VASP's_error_percent": {"HSE06": -2, "r²SCAN": -3, "PBEsol": 4}}, "with pure p spin": {"all_electron_a_in_HSE06_MHz": -1134, "VASP's_error_percent": {"HSE06": -9, "r²SCAN": -22, "PBEsol": 8}}, "VASP's_error_in_b_in_HSE06_percent": 0}}, "¹⁷O": {"I": "5/2", "γ/2π_MHz/T": -5.774, "Q_barn": -0.0256, "natural_abundance_percent": 0.038, "tests_on_radicals": {"with s-like spin": {"all_electron_a_in_HSE06_MHz": -275, "VASP's_error_percent": {"HSE06": 3, "r²SCAN": 15, "PBEsol": 6}}, "with pure p spin": {"all_electron_a_in_HSE06_MHz": -58.8, "VASP's_error_percent": {"HSE06": 5, "r²SCAN": 69, "PBEsol": 19}}, "VASP's_error_in_b_in_HSE06_percent": 2}}, "⁸⁹Y": {"I": "1/2", "γ/2π_MHz/T": -2.095, "natural_abundance_percent": 100.0, "tests_on_radicals": {"with pure d spin": "none", "with s-like spin": {"all_electron_a_in_HSE06_MHz": -782, "VASP's_error_percent": {"HSE06": 3, "r²SCAN": 4, "PBEsol": 3}}, "VASP's_error_in_b_in_HSE06_percent": 8}}}, "about_the_shells": "No symmetry was imposed on the runs. The approximate point group has those of the crystal's operations that keep the nearby atoms within 0.07 Å (0.2 Å in a flexible network, if its bonds match), and the main spins and their couplings within 15%, in HSE06 or on a mesh if one was run. Spins and tensors are averaged over it, since the supercell and its k-point often have less symmetry than the defect. Where they split like nuclei by more than that, the group found is too low. A shell is the nuclei of one element that lie about as far from the defect's middle and whose principal values match within about 5% of the largest, by symmetry or by chance. Its values are their mean, and its place, neighbours and axis are those of one of them. Only the defect's own atoms, those with the most spin and the most strongly coupled are given, and none that lies nearly as close to the defect's image in the next cell. The values are for one frozen structure, whose spin can be gathered on fewer atoms than ESR finds. A real centre that hops or tunnels between like distortions shows their average, and one on another of the host's sites may differ.", "approximate_point_group": "C3", "shells": [{"nucleus": "¹¹⁹Sn", "count": 1, "role": "the defect's own and the one with the most spin in HSE06", "place_Å": "0.00 0.00 0.00", "neighbours": "3 O at 2.39 to 2.40 Å", "spin_on_each_atom": {"HSE06": 0.427, "DD-PBE0": 0.428, "r²SCAN": 0.422, "PBEsol": 0.383}, "spin_in_its_sphere_in_HSE06": {"s": -0.007, "p": 0.235, "d": 0.007, "f": 0.001}, "isotropic_a_MHz": {"HSE06": 755, "DD-PBE0": 762, "r²SCAN": 1338}, "axial_b_MHz": {"HSE06": -431, "DD-PBE0": -433, "r²SCAN": -430, "PBEsol": -388}, "principal_values_in_HSE06_MHz": [1186, 1186, -108], "axis_of_b_in_HSE06": "0.58 0.58 0.58"}, {"nucleus": "¹⁷O", "count": 3, "place_Å": "1.79 -0.99 1.97", "from_the_nearest_atom_with_the_most_spin_Å": 2.84, "neighbours": "3 Y at 2.16 to 2.26 Å", "spin_on_each_atom": {"HSE06": 0.041, "DD-PBE0": 0.042, "r²SCAN": 0.042, "PBEsol": 0.04}, "spin_in_its_sphere_in_HSE06": {"s": 0.003, "p": 0.02}, "isotropic_a_MHz": {"HSE06": -25.2, "DD-PBE0": -25.5, "r²SCAN": -27.8, "PBEsol": -22.7}, "core's_part_of_a_in_HSE06_MHz": 2.97, "axial_b_MHz": {"HSE06": -4.11, "DD-PBE0": -4.18, "r²SCAN": -4.38, "PBEsol": -3.75}, "principal_values_in_HSE06_MHz": [-33.4, -21.1, -21.1], "axis_of_b_in_HSE06": "-0.51 0.68 -0.53", "quadrupole_coupling_eQVzz/h_MHz": {"HSE06": -1.48, "DD-PBE0": -1.5, "r²SCAN": -1.6, "PBEsol": -1.55}, "η_in_HSE06": 0.11}, {"nucleus": "¹⁷O", "count": 3, "place_Å": "-0.74 -3.59 -1.10", "from_the_nearest_atom_with_the_most_spin_Å": 3.83, "neighbours": "4 Y at 2.25 to 2.29 Å", "spin_on_each_atom": {"HSE06": 0.044, "DD-PBE0": 0.045, "r²SCAN": 0.045, "PBEsol": 0.045}, "spin_in_its_sphere_in_HSE06": {"s": 0.001, "p": 0.011}, "isotropic_a_MHz": {"HSE06": -10.9, "DD-PBE0": -11.2, "r²SCAN": -12.7, "PBEsol": -9.22}, "core's_part_of_a_in_HSE06_MHz": 1.79, "axial_b_MHz": {"HSE06": -2.62, "DD-PBE0": -2.68, "r²SCAN": -3.04, "PBEsol": -2.5}, "principal_values_in_HSE06_MHz": [-16.2, -8.44, -8.21], "axis_of_b_in_HSE06": "-0.06 1.00 0.01", "quadrupole_coupling_eQVzz/h_MHz": {"HSE06": -0.8, "DD-PBE0": -0.81, "r²SCAN": -0.87, "PBEsol": -0.81}, "η_in_HSE06": 0.38}, {"nucleus": "⁸⁹Y", "count": 3, "place_Å": "-2.69 0.26 -2.33", "from_the_nearest_atom_with_the_most_spin_Å": 3.56, "neighbours": "6 O at 2.21 to 2.36 Å", "spin_on_each_atom": {"HSE06": 0.062, "DD-PBE0": 0.062, "r²SCAN": 0.061, "PBEsol": 0.066}, "spin_in_its_sphere_in_HSE06": {"s": 0.001, "p": 0.01, "d": 0.029, "f": 0.003}, "isotropic_a_MHz": {"HSE06": -5.33, "DD-PBE0": -5.37, "r²SCAN": -3.29, "PBEsol": -6.49}, "axial_b_MHz": {"HSE06": -1.5, "DD-PBE0": -1.5, "r²SCAN": -1.67, "PBEsol": -1.59}, "principal_values_in_HSE06_MHz": [-8.33, -4.03, -3.63], "axis_of_b_in_HSE06": "-0.48 0.65 -0.59"}, {"nucleus": "¹⁷O", "count": 3, "place_Å": "1.56 -1.36 -1.19", "from_the_nearest_atom_with_the_most_spin_Å": 2.39, "neighbours": "3 Y at 2.18 to 2.29 Å and 1 Sn at 2.39 Å", "spin_on_each_atom": {"HSE06": 0.031, "DD-PBE0": 0.031, "r²SCAN": 0.031, "PBEsol": 0.033}, "spin_in_its_sphere_in_HSE06": {"p": 0.012}, "isotropic_a_MHz": {"HSE06": 0.11, "DD-PBE0": 0.16, "r²SCAN": -1.67, "PBEsol": -1.22}, "core's_part_of_a_in_HSE06_MHz": 2.22, "axial_b_MHz": {"HSE06": -3.52, "DD-PBE0": -3.55, "r²SCAN": -3.72, "PBEsol": -3.5}, "principal_values_in_HSE06_MHz": [-6.93, 4.04, 3.22], "axis_of_b_in_HSE06": "0.99 0.08 0.13", "quadrupole_coupling_eQVzz/h_MHz": {"HSE06": -1.64, "DD-PBE0": -1.64, "r²SCAN": -1.76, "PBEsol": -1.68}, "η_in_HSE06": 0.45}, {"nucleus": "¹⁷O", "count": 3, "place_Å": "1.67 -3.97 -3.53", "from_the_nearest_atom_with_the_most_spin_Å": 5.57, "neighbours": "4 Y at 2.25 to 2.32 Å", "spin_on_each_atom": {"HSE06": 0.003, "DD-PBE0": 0.003, "r²SCAN": 0.003, "PBEsol": 0.004}, "spin_in_its_sphere_in_HSE06": {"p": 0.002}, "isotropic_a_MHz": {"HSE06": -2.24, "DD-PBE0": -2.21, "r²SCAN": -2.42, "PBEsol": -2.55}, "core's_part_of_a_in_HSE06_MHz": 0.24, "axial_b_MHz": {"HSE06": -0.41, "DD-PBE0": -0.41, "r²SCAN": -0.47, "PBEsol": -0.48}, "principal_values_in_HSE06_MHz": [-3.07, -1.83, -1.82], "axis_of_b_in_HSE06": "-0.63 0.75 0.20", "quadrupole_coupling_eQVzz/h_MHz": {"HSE06": -0.9, "DD-PBE0": -0.91, "r²SCAN": -0.97, "PBEsol": -0.9}, "η_in_HSE06": 0.45}, {"nucleus": "¹⁷O", "count": 3, "place_Å": "1.67 1.34 4.11", "from_the_nearest_atom_with_the_most_spin_Å": 4.64, "neighbours": "4 Y at 2.26 to 2.32 Å", "spin_on_each_atom": {"HSE06": 0.002, "DD-PBE0": 0.002, "r²SCAN": 0.002, "PBEsol": 0.003}, "spin_in_its_sphere_in_HSE06": {"p": 0.001}, "isotropic_a_MHz": {"HSE06": -0.87, "DD-PBE0": -0.86, "r²SCAN": -1.01, "PBEsol": -1.19}, "core's_part_of_a_in_HSE06_MHz": 0.08, "axial_b_MHz": {"HSE06": -0.2, "DD-PBE0": -0.2, "r²SCAN": -0.23, "PBEsol": -0.2}, "principal_values_in_HSE06_MHz": [-1.28, -0.68, -0.65], "axis_of_b_in_HSE06": "0.27 0.11 0.96", "quadrupole_coupling_eQVzz/h_MHz": {"HSE06": -0.81, "DD-PBE0": -0.82, "r²SCAN": -0.88, "PBEsol": -0.79}, "η_in_HSE06": 0.36}, {"nucleus": "⁸⁹Y", "count": 3, "place_Å": "-2.01 -5.02 -2.36", "from_the_nearest_atom_with_the_most_spin_Å": 5.9, "neighbours": "6 O at 2.25 to 2.32 Å", "spin_on_each_atom": {"HSE06": 0.001, "DD-PBE0": 0.001, "r²SCAN": 0.001, "PBEsol": 0.001}, "spin_in_its_sphere_in_HSE06": {"d": 0.001}, "isotropic_a_MHz": {"HSE06": -0.71, "DD-PBE0": -0.71, "r²SCAN": -0.72, "PBEsol": -0.78}, "axial_b_MHz": {"HSE06": -0.09, "DD-PBE0": -0.1, "r²SCAN": -0.1, "PBEsol": -0.1}, "principal_values_in_HSE06_MHz": [-0.9, -0.62, -0.6], "axis_of_b_in_HSE06": "0.57 0.72 0.38"}], "agreement_between_methods": {"about": "Each is against HSE06. The overlap is 1 − Σ|s − s′|/Σ(|s| + |s′|) over all atoms, and is 1 where their spins are the same. The counts and the mean are over the shells above that have a principal value of 5 MHz or more in HSE06, and the mean is of the changes' sizes, in the principal value whose axis lies nearest to that of HSE06's largest. DD-PBE0 has nearly HSE06's share of exact exchange in this host, so their agreement is little test.", "DD-PBE0": {"overlap_of_the_atoms'_spins": 1.0, "shells_with_the_same_sign_of_a": "5 of 5", "same_strongest_shell": true, "mean_change_in_the_largest_principal_value_percent": 1}, "r²SCAN": {"overlap_of_the_atoms'_spins": 0.99, "shells_with_the_same_sign_of_a": "4 of 5", "same_strongest_shell": true, "mean_change_in_the_largest_principal_value_percent": 25}, "PBEsol": {"overlap_of_the_atoms'_spins": 0.95, "shells_with_the_same_sign_of_a": "4 of 5", "same_strongest_shell": true, "mean_change_in_the_largest_principal_value_percent": 20}}, "host_crystal": {"space_group": "Ia-3", "primitive_cell_Å": ["5.3045 5.3045 5.3045", "5.3045 -5.3045 -5.3045", "-5.3045 5.3045 -5.3045"], "supercell_matrix": [[-1, 1, 0], [0, -1, 1], [1, 2, 1]], "nearest_image_Å": 15}, "run_times": ["a rough start in PBEsol or PBEsol+U, an HSE06 relaxation, and the couplings in HSE06 and then in the three other methods, in VASP (160 atoms): 5,890 s on 32 vCPUs (AMD EPYC)."]}